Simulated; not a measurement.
{"formula": "HfVO4", "space_group": "C2/m", "property": "surface energy and band edges", "of": {"face": "(0 0 1)", "termination": "O, with O at 1.48 Å and HfV at 1.63 Å beneath it as cut"}, "method": {"name": "r²SCAN+U (U = 1 eV on V) on a slab, with HSE06 for the band edges that are marked so", "program": "dft", "known_error": "Magnets with a gap are untested, and on ten faces of other crystals ionisation energies were on average 0.8 eV too low in r²SCAN and 0.4 eV off in HSE06, and up to 1.7 and 1.1 too low. No slab in those tests had a U."}, "notes": ["The slab was started in the crystal's magnetic order, and no other was tried at the face.", "The band edges are the crystal's own, and leave out the face's states in the gap.", "The moments are sizes, for each element's outermost atoms, however deep those lie. Each is within a sphere whose radius is about 0.4 of its atom's shortest bond, so a change in that bond at the face changes the value by that alone.", "The cut breaks 8.1 Hf–O (2.09 Å) bonds per nm², for the two new faces together.", "In the slab's middle, the orbitals that have a U started from the crystal's own filling. Near its faces they went on from a thinner slab's, which had started from that too. The free atoms were slightly shaken. The outer ions' other fillings weren't searched, and one may lie lower.", "The slab is bare and stoichiometric. A learned potential (PET-OMat) chose its cut and starting positions, from which r²SCAN+U relaxed it, with its middle held. A reconstruction may have been missed.", "The values leave out spin–orbit coupling.", "The remaining notes are on the crystal's structure and ground state.", "r²SCAN+U can choose the wrong magnetic order, or give one to a crystal that really has none.", "A U can give moments to a compound with one d electron that really has none, as it does the metal SrVO₃, and VO₂, whose ions really pair."], "caution": "Some of these results are doubtful; see the notes after them.", "structure": {"cell": {"a": 12.716, "b": 3.86, "c": 6.651, "beta": 107.37}, "sites": [["Hf", "4i", 0.105, 0, 0.2097], ["V", "4i", 0.1952, 0, 0.7931], ["O", "4i", 0.0605, 0, 0.8788], ["O", "4i", 0.1287, 0, 0.5346], ["O", "4i", 0.265, 0, 0.1409], ["O", "4i", 0.3465, 0, 0.7681]], "relaxed_in": "r²SCAN+U (U = 1 eV on V)", "starting_structure": "a calculated one from the Alexandria database", "slab": {"atoms": 36, "thickness_A": 19.0, "surface_cell": {"a": 3.86, "b": 6.64, "gamma": 73.1}}}, "values": {"surface_energy_J_per_m2": 0.94, "ionisation_energy_eV": 6.49, "electron_affinity_eV": 5.06, "ionisation_energy_hse06_eV": 7.59, "electron_affinity_hse06_eV": 4.56, "gap_at_face_eV": 1.09, "filled_surface_states_above_valence_top_eV": 0.34, "tensile_surface_stress_averaged_over_directions_N_per_m": 0.9, "outer_atoms_move_out_from_slab_middle_A": {"O": 0.05}, "moment_within_spheres_of_topmost_atoms_μB": {"V": 0.71}, "their_moment_within_spheres_in_the_crystal_μB": {"V": 0.74}}, "ground_state": {"method": "r²SCAN+U", "program": "dft", "energy_above_hull_meV_per_atom": 48, "magnetic_order": "ferromagnetic", "kind_of_order_is_decided_in_this_method": false}, "notes_on_the_results": {"notes": ["In HSE06 the crystal and the slab may have their open shells in different states, so its band edges are less sure.", "The surface stress isn't converged with thickness: a thinner slab gives 1.1 N/m.", "Another cut of this face gives 1.12 J/m².", "The remaining notes are on the crystal's structure and ground state.", "The magnetic order is undecided, since the lowest states are too close to rank with confidence.", "The gap depends on the order: in r²SCAN+U and on the same k-points, another state, with opposed spins and no net moment, has a gap that is 0.19 eV wider."]}, "run_times": {"this_property": ["The learned potential PET-OMat, first guess at the structure, which DFT may not use (12 atoms): 13 s on 4 vCPUs (AMD EPYC).", "The learned potential PET-OMat, screening and relaxations of candidate slabs, 3 runs (at most 96 atoms): from 47 s (1 face) to 4.3 min (13 faces) on 16 vCPUs (Intel Xeon), summing to 6.0 min.", "r²SCAN+U relaxation in a fixed cell, 12 runs (spin-polarised): from 25 s (12 atoms, 104 k-points, 7 steps) to 5.4 min (108 atoms, 6 k-points, cell with vacuum, 7 steps) on 16 vCPUs, summing to 21 min.", "r²SCAN+U single point, 4 runs (spin-polarised): from 20 s (24 atoms, 8 k-points, cell with vacuum) to 29 s (12 atoms, 112 k-points) on 4 vCPUs (AMD EPYC), summing to 99 s.", "r²SCAN+U single point, 14 runs (spin-polarised): from 13 s (12 atoms, 104 k-points) to 2.5 min (108 atoms, 8 k-points, cell with vacuum) on 16 vCPUs (AMD EPYC), summing to 12 min.", "r²SCAN+U single point with band energies, 4 runs (spin-polarised, cell with vacuum): from 2.0 min (36 atoms, 24 k-points, bands at 35 k-points) to 5.5 min (108 atoms, 8 k-points, bands at 17 k-points) on 16 vCPUs (AMD EPYC), summing to 13 min.", "r²SCAN+U single point with band energies (12 atoms, 72 k-points, bands at 1 k-point, spin-polarised): 17 s on 4 vCPUs (AMD EPYC).", "HSE06 single point with band energies (12 atoms, 72 k-points, bands at 3 k-points, spin-polarised): 80 s on 16 vCPUs (Intel Xeon).", "HSE06 single point, 3 runs (spin-polarised, cell with vacuum): from 14 min (24 atoms, 8 k-points) to 36 min (24 atoms, 15 k-points) on 16 vCPUs (AMD EPYC), summing to 71 min.", "HSE06 single point (72 atoms, 2 k-points, spin-polarised, cell with vacuum): 27 min on 32 vCPUs (AMD EPYC).", "Together these used 47 vCPU-hours.", "These runs were for 4 cuts of its faces together."]}}